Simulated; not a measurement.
{"formula": "BaSrIr", "space_group": "P2_1/m", "property": "one free layer's structure and bands, and the energy to peel it off the crystal", "method": {"name": "r²SCAN+rVV10", "program": "dft", "known_error": "Layers with moments or a Hubbard U are all but untested against measurement, and in our tests of r²SCAN+rVV10 on others its exfoliation energies lay within the wide scatter of measurements for three crystals and 35% under the one measurement for a fourth, and of gapless layers only graphene has been compared, whose work function it put 0.3 eV too low."}, "notes": ["The layer's values leave out spin–orbit coupling.", "The free layer keeps the order of spins that it has within the crystal, and no other was tried.", "r²SCAN can give a metal moments that the real one lacks, so the layer's may be false, and so may the bands that it has with them.", "The layer was relaxed with about 14 Å of vacuum between its images, keeping its symmetry, and wasn't tested for distortions or unstable vibrations. Its cell is converged to about 0.3% by its stress, with any steps made between relaxations in fixed cells.", "The space group and the ground state are the bulk crystal's, as are the sizes of the errors in the later notes, though their warnings about the method hold for the layer too."], "caution": "Some of these results are doubtful; see the notes after them.", "values": {"exfoliation_energy_meV_per_Å2": 41.1, "exfoliation_energy_meV_per_atom": 187, "exfoliation_energy_from_a_better_stacking_meV_per_Å2": 42.2, "layer_band_gap_eV": 0.0, "layer_states_at_fermi_level_per_eV_per_atom": 0.54, "layer_work_function_eV": 2.57, "layer_magnetic_order": "ferromagnetic", "layer_net_moment_μB_per_formula_unit": 0.39, "layer_thickness_between_outermost_nuclei_Å": 5.5, "layer_strain_when_freed_percent": {"least": 0.0, "greatest": 0.8}, "layer_spacing_in_the_crystal_Å": 8.77, "shortest_contact_between_layers_Å": 4.62}, "structure": {"free_layer": {"layer_group_in_its_standard_setting": "p2_1/m11", "cell": {"a": 4.604, "b": 5.977, "gamma": 90.0}, "columns": ["element", "x", "y", "height_Å", "moment_within_its_sphere_μB"], "atoms": [["Ba", 0.25, 0.918, -2.748, -0.01], ["Ba", 0.75, 0.082, 2.748, -0.01], ["Sr", 0.75, 0.4015, -1.281, 0.01], ["Sr", 0.25, 0.5985, 1.281, 0.01], ["Ir", 0.75, 0.9314, -0.169, 0.25], ["Ir", 0.25, 0.0686, 0.169, 0.25]], "relaxed_in": "r²SCAN+rVV10"}, "bulk_crystal": {"cell": {"a": 5.976, "b": 4.569, "c": 9.015, "beta": 103.25}, "sites": [["Ba", "2e", 0.1941, 0.25, 0.3224], ["Sr", "2e", 0.3499, 0.25, 0.849], ["Ir", "2e", 0.9293, 0.25, 0.9844]], "relaxed_in": "r²SCAN+rVV10", "starting_structure": "a calculated one from the Alexandria database"}}, "ground_state": {"method": "r²SCAN+rVV10", "program": "dft", "energy_above_hull_meV_per_atom": 43, "magnetic_order": "ferromagnetic", "kind_of_order_is_decided_in_this_method": false}, "notes_on_the_results": {"notes": ["Those differ slightly, which adds to the error of any difference between the runs, and can by itself fail a check.", "By an estimate from runs of rigid layers, the crystal would gain 1.1 meV/Å² by sliding its layers to another stacking.", "The shortest contact between the crystal's layers is Ba–Sr, which may be partly a chemical bond, unlike those in the van der Waals crystals of our tests.", "The remaining notes are on the crystal's structure and ground state.", "The magnetic order is undecided, since a rougher run with opposed spins, which are slight within the atomic spheres, ended near or below parallel spins and wasn't followed up. DFT often gives a metal weak moments that the real one lacks, so this one's may not be real."]}, "run_times": {"this_property": ["r²SCAN+rVV10 single point, 42 runs (6 atoms, 960 k-points, spin-polarised): 57 s to 3.2 min each on 16 vCPUs (AMD EPYC), summing to 80 min.", "r²SCAN+rVV10 single point, 3 runs (6 atoms, 120 k-points, spin-polarised, cell with vacuum): 1.9 to 8.3 min each on 16 vCPUs (AMD EPYC), summing to 14 min.", "r²SCAN+rVV10 relaxation in a fixed cell, 6 runs (6 atoms, 120 k-points, spin-polarised, cell with vacuum): from 5.7 min to 11 min (both of those: 5 steps) on 16 vCPUs (AMD EPYC), summing to 46 min.", "r²SCAN+rVV10 relaxation in a fixed cell, with its SCF unconverged, 2 runs (6 atoms, 120 k-points, spin-polarised, cell with vacuum): 3.9 min and 10 min (4 steps) on 16 vCPUs (AMD EPYC).", "r²SCAN+rVV10 single point with band energies (6 atoms, 120 k-points, bands at 138 k-points, spin-polarised, cell with vacuum): 7.2 min on 16 vCPUs (AMD EPYC).", "Together these used 43 vCPU-hours."]}}